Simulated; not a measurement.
{"series": "A molecule breaks one of a surface atom's bonds (the proton's relay: none; the surface: β-Si₃N₄(10-10) with 4.5 NH₂ and 4.5 NH per nm²; the site: 1; the bond: to *N (a back bond); the atom's end groups: F₂; the atom's bonds to the solid: 2; the earlier steps: 1 × HF)", "what_changes": "the etchant", "about": "These values are gathered from the members' own records, and the series may have further members that aren't given here. A pair of members is compared in the methods that have both. The methods disagree on it if two put it in opposite orders, each by more than any stated margin, and it's otherwise too close to tell if one is within that margin. Signs are counted likewise. A percentage is null where the mean size is within the margin. Agreement between methods doesn't show that they're right.", "quantities": [{"quantity": "the barrier from the lowest earlier minimum on the surface to the saddle, in eV", "methods_and_checks": ["Plane-wave PAW DFT on slabs in VASP 6.6.1, with no zero-point terms. A learned potential proposed the structures, r²SCAN+rVV10 converged them, and any other method is a single point on those. Where 17 saddles from the same search were set against experiments, mostly for small molecules on silicon and metals, r²SCAN+rVV10's energy from the gas was off by 0.38 eV on average (70% of their mean size), and too low in 16. Against seven measured activation energies of eliminations from silanes, halodisilanes and germanes in the gas, r²SCAN+rVV10 with zero-point terms was off by 0.18 eV on average (8%), and missed our mark on the changes between like reactions (0.28 eV off, or about 100% of their mean size). On those molecules ωB97M-V (7%) and CCSD(T) (5%) met our marks. The highest step of one atom's removal didn't predict the measured activation energies of eight whole etches of Si and SiO₂, and missed our mark. Three of those, all by halogens or their atoms, had a stage for which no path to a stable product was found, and the other five were off by 0.8 eV on average (about 80%). These checks, and any counts of repeated searches, are from calculations in our DFT code, another code. The quickest 26 of 28 steps that were searched afresh in both codes had the same sort of outcome, though in one a search found only a part of the path. Their r²SCAN+rVV10 barriers and other energies differed by a mean 0.018 eV (under 2%), and by at most 0.05 eV but for two reaction energies (0.13 and 0.28 eV), whose searches probably found different products. The other 2 weren't compared. RPBE has no dispersion term, so can put a state that dispersion binds, as it does a large adsorbed molecule, far too high. The methods' agreement is therefore also counted without it. A value “on a cluster” is a hybrid's on the slab, corrected to the named method on a cluster that is cut from it, and so isn't independent of that hybrid's."], "members": [{"member": "HCl", "note": "Its own record lists a doubt. Its path starts with one bond already parted, for which no saddle was located. In its adsorbed complex a proton is shared or has passed to a base.", "r²SCAN+rVV10": 2.37, "HSE06-D3(BJ)": 2.45, "rev-vdW-DF2": 2.21, "RPBE": 2.15, "ωB97M-V on a cluster": 2.41}, {"member": "HF", "r²SCAN+rVV10": 1.86, "HSE06-D3(BJ)": 1.98, "rev-vdW-DF2": 1.77, "RPBE": 1.83, "ωB97M-V on a cluster": 1.94}, {"member": "H₂O", "note": "A proton is held on the way by the surface's own N, so the surface helps this path as a base or a relay would. At the path's end the reacting Si also has a dative bond to a neighbouring N. ", "r²SCAN+rVV10": 1.38, "HSE06-D3(BJ)": 1.47, "rev-vdW-DF2": 1.29, "RPBE": 1.54, "ωB97M-V on a cluster": 1.52}], "agreement": {"margin": 0.03, "all methods but RPBE and ωB97M-V on a cluster": {"on_each_member's_sign": {"agree": 3, "disagree": 0}, "on_each_pair's_order": {"agree": 3, "disagree": 0}}, "all methods": {"on_each_member's_sign": {"agree": 3, "disagree": 0}, "on_each_pair's_order": {"agree": 3, "disagree": 0}}, "HSE06-D3(BJ) against r²SCAN+rVV10": {"on_each_member's_sign": {"agree": 3, "disagree": 0}, "on_each_pair's_order": {"agree": 3, "disagree": 0}, "mean_difference": 0.0967, "mean_absolute_difference_as_percent_of_the_mean_size": 5.2, "mean_absolute_difference_in_changes_between_members_as_percent_of_their_mean_size": 4.0}, "rev-vdW-DF2 against r²SCAN+rVV10": {"on_each_member's_sign": {"agree": 3, "disagree": 0}, "on_each_pair's_order": {"agree": 3, "disagree": 0}, "mean_difference": -0.113, "mean_absolute_difference_as_percent_of_the_mean_size": 6.1, "mean_absolute_difference_in_changes_between_members_as_percent_of_their_mean_size": 7.1}, "RPBE against r²SCAN+rVV10": {"on_each_member's_sign": {"agree": 3, "disagree": 0}, "on_each_pair's_order": {"agree": 3, "disagree": 0}, "mean_difference": -0.03, "mean_absolute_difference_as_percent_of_the_mean_size": 7.3, "mean_absolute_difference_in_changes_between_members_as_percent_of_their_mean_size": 38.4}, "ωB97M-V on a cluster against r²SCAN+rVV10": {"on_each_member's_sign": {"agree": 3, "disagree": 0}, "on_each_pair's_order": {"agree": 3, "disagree": 0}, "mean_difference": 0.0867, "mean_absolute_difference_as_percent_of_the_mean_size": 4.6, "mean_absolute_difference_in_changes_between_members_as_percent_of_their_mean_size": 10.1}}}, {"quantity": "the largest rise on the whole way from the reactants to the products, any desorption included, in eV", "methods_and_checks": ["Plane-wave PAW DFT on slabs in VASP 6.6.1, with no zero-point terms. A learned potential proposed the structures, r²SCAN+rVV10 converged them, and any other method is a single point on those. Where 17 saddles from the same search were set against experiments, mostly for small molecules on silicon and metals, r²SCAN+rVV10's energy from the gas was off by 0.38 eV on average (70% of their mean size), and too low in 16. Against seven measured activation energies of eliminations from silanes, halodisilanes and germanes in the gas, r²SCAN+rVV10 with zero-point terms was off by 0.18 eV on average (8%), and missed our mark on the changes between like reactions (0.28 eV off, or about 100% of their mean size). On those molecules ωB97M-V (7%) and CCSD(T) (5%) met our marks. The highest step of one atom's removal didn't predict the measured activation energies of eight whole etches of Si and SiO₂, and missed our mark. Three of those, all by halogens or their atoms, had a stage for which no path to a stable product was found, and the other five were off by 0.8 eV on average (about 80%). These checks, and any counts of repeated searches, are from calculations in our DFT code, another code. The quickest 26 of 28 steps that were searched afresh in both codes had the same sort of outcome, though in one a search found only a part of the path. Their r²SCAN+rVV10 barriers and other energies differed by a mean 0.018 eV (under 2%), and by at most 0.05 eV but for two reaction energies (0.13 and 0.28 eV), whose searches probably found different products. The other 2 weren't compared. RPBE has no dispersion term, so can put a state that dispersion binds, as it does a large adsorbed molecule, far too high. The methods' agreement is therefore also counted without it. A value “on a cluster” is a hybrid's on the slab, corrected to the named method on a cluster that is cut from it, and so isn't independent of that hybrid's."], "members": [{"member": "HCl", "note": "Its own record lists a doubt. Its path starts with one bond already parted, for which no saddle was located. In its adsorbed complex a proton is shared or has passed to a base.", "r²SCAN+rVV10": 2.37, "HSE06-D3(BJ)": 2.45, "rev-vdW-DF2": 2.21, "RPBE": 2.15, "ωB97M-V on a cluster": 2.41}, {"member": "HF", "r²SCAN+rVV10": 1.86, "HSE06-D3(BJ)": 1.98, "rev-vdW-DF2": 1.77, "RPBE": 1.83, "ωB97M-V on a cluster": 1.94}, {"member": "H₂O", "note": "A proton is held on the way by the surface's own N, so the surface helps this path as a base or a relay would. At the path's end the reacting Si also has a dative bond to a neighbouring N. ", "r²SCAN+rVV10": 1.38, "HSE06-D3(BJ)": 1.47, "rev-vdW-DF2": 1.29, "RPBE": 1.54, "ωB97M-V on a cluster": 1.52}], "agreement": {"margin": 0.03, "all methods but RPBE and ωB97M-V on a cluster": {"on_each_member's_sign": {"agree": 3, "disagree": 0}, "on_each_pair's_order": {"agree": 3, "disagree": 0}}, "all methods": {"on_each_member's_sign": {"agree": 3, "disagree": 0}, "on_each_pair's_order": {"agree": 3, "disagree": 0}}, "HSE06-D3(BJ) against r²SCAN+rVV10": {"on_each_member's_sign": {"agree": 3, "disagree": 0}, "on_each_pair's_order": {"agree": 3, "disagree": 0}, "mean_difference": 0.0967, "mean_absolute_difference_as_percent_of_the_mean_size": 5.2, "mean_absolute_difference_in_changes_between_members_as_percent_of_their_mean_size": 4.0}, "rev-vdW-DF2 against r²SCAN+rVV10": {"on_each_member's_sign": {"agree": 3, "disagree": 0}, "on_each_pair's_order": {"agree": 3, "disagree": 0}, "mean_difference": -0.113, "mean_absolute_difference_as_percent_of_the_mean_size": 6.1, "mean_absolute_difference_in_changes_between_members_as_percent_of_their_mean_size": 7.1}, "RPBE against r²SCAN+rVV10": {"on_each_member's_sign": {"agree": 3, "disagree": 0}, "on_each_pair's_order": {"agree": 3, "disagree": 0}, "mean_difference": -0.03, "mean_absolute_difference_as_percent_of_the_mean_size": 7.3, "mean_absolute_difference_in_changes_between_members_as_percent_of_their_mean_size": 38.4}, "ωB97M-V on a cluster against r²SCAN+rVV10": {"on_each_member's_sign": {"agree": 3, "disagree": 0}, "on_each_pair's_order": {"agree": 3, "disagree": 0}, "mean_difference": 0.0867, "mean_absolute_difference_as_percent_of_the_mean_size": 4.6, "mean_absolute_difference_in_changes_between_members_as_percent_of_their_mean_size": 10.1}}}, {"quantity": "the saddle's energy from the gas, in eV", "methods_and_checks": ["Plane-wave PAW DFT on slabs in VASP 6.6.1, with no zero-point terms. A learned potential proposed the structures, r²SCAN+rVV10 converged them, and any other method is a single point on those. Where 17 saddles from the same search were set against experiments, mostly for small molecules on silicon and metals, r²SCAN+rVV10's energy from the gas was off by 0.38 eV on average (70% of their mean size), and too low in 16. Against seven measured activation energies of eliminations from silanes, halodisilanes and germanes in the gas, r²SCAN+rVV10 with zero-point terms was off by 0.18 eV on average (8%), and missed our mark on the changes between like reactions (0.28 eV off, or about 100% of their mean size). On those molecules ωB97M-V (7%) and CCSD(T) (5%) met our marks. The highest step of one atom's removal didn't predict the measured activation energies of eight whole etches of Si and SiO₂, and missed our mark. Three of those, all by halogens or their atoms, had a stage for which no path to a stable product was found, and the other five were off by 0.8 eV on average (about 80%). These checks, and any counts of repeated searches, are from calculations in our DFT code, another code. The quickest 26 of 28 steps that were searched afresh in both codes had the same sort of outcome, though in one a search found only a part of the path. Their r²SCAN+rVV10 barriers and other energies differed by a mean 0.018 eV (under 2%), and by at most 0.05 eV but for two reaction energies (0.13 and 0.28 eV), whose searches probably found different products. The other 2 weren't compared. RPBE has no dispersion term, so can put a state that dispersion binds, as it does a large adsorbed molecule, far too high. The methods' agreement is therefore also counted without it. A value “on a cluster” is a hybrid's on the slab, corrected to the named method on a cluster that is cut from it, and so isn't independent of that hybrid's."], "members": [{"member": "HCl", "note": "Its own record lists a doubt. Its path starts with one bond already parted, for which no saddle was located. In its adsorbed complex a proton is shared or has passed to a base.", "r²SCAN+rVV10": 1.11, "HSE06-D3(BJ)": 1.16, "rev-vdW-DF2": 1.0, "RPBE": 1.46, "ωB97M-V on a cluster": 1.21}, {"member": "HF", "r²SCAN+rVV10": 0.93, "HSE06-D3(BJ)": 1.11, "rev-vdW-DF2": 0.88, "RPBE": 1.27, "ωB97M-V on a cluster": 1.12}, {"member": "H₂O", "note": "A proton is held on the way by the surface's own N, so the surface helps this path as a base or a relay would. At the path's end the reacting Si also has a dative bond to a neighbouring N. ", "r²SCAN+rVV10": 0.67, "HSE06-D3(BJ)": 0.8, "rev-vdW-DF2": 0.62, "RPBE": 1.25, "ωB97M-V on a cluster": 0.87}], "agreement": {"margin": 0.03, "all methods but RPBE and ωB97M-V on a cluster": {"on_each_member's_sign": {"agree": 3, "disagree": 0}, "on_each_pair's_order": {"agree": 3, "disagree": 0}}, "all methods": {"on_each_member's_sign": {"agree": 3, "disagree": 0}, "on_each_pair's_order": {"agree": 2, "disagree": 0, "too_close_to_tell": 1}}, "HSE06-D3(BJ) against r²SCAN+rVV10": {"on_each_member's_sign": {"agree": 3, "disagree": 0}, "on_each_pair's_order": {"agree": 3, "disagree": 0}, "mean_difference": 0.12, "mean_absolute_difference_as_percent_of_the_mean_size": 13.3, "mean_absolute_difference_in_changes_between_members_as_percent_of_their_mean_size": 29.5}, "rev-vdW-DF2 against r²SCAN+rVV10": {"on_each_member's_sign": {"agree": 3, "disagree": 0}, "on_each_pair's_order": {"agree": 3, "disagree": 0}, "mean_difference": -0.07, "mean_absolute_difference_as_percent_of_the_mean_size": 7.7, "mean_absolute_difference_in_changes_between_members_as_percent_of_their_mean_size": 13.6}, "RPBE against r²SCAN+rVV10": {"on_each_member's_sign": {"agree": 3, "disagree": 0}, "on_each_pair's_order": {"agree": 2, "disagree": 0, "too_close_to_tell": 1}, "mean_difference": 0.423, "mean_absolute_difference_as_percent_of_the_mean_size": 46.9, "mean_absolute_difference_in_changes_between_members_as_percent_of_their_mean_size": 54.5}, "ωB97M-V on a cluster against r²SCAN+rVV10": {"on_each_member's_sign": {"agree": 3, "disagree": 0}, "on_each_pair's_order": {"agree": 3, "disagree": 0}, "mean_difference": 0.163, "mean_absolute_difference_as_percent_of_the_mean_size": 18.1, "mean_absolute_difference_in_changes_between_members_as_percent_of_their_mean_size": 22.7}}}, {"quantity": "the adsorption energy, in eV", "methods_and_checks": ["Plane-wave PAW DFT on slabs in VASP 6.6.1, with no zero-point terms. A learned potential proposed the structures, r²SCAN+rVV10 converged them, and any other method is a single point on those. Where 17 saddles from the same search were set against experiments, mostly for small molecules on silicon and metals, r²SCAN+rVV10's energy from the gas was off by 0.38 eV on average (70% of their mean size), and too low in 16. Against seven measured activation energies of eliminations from silanes, halodisilanes and germanes in the gas, r²SCAN+rVV10 with zero-point terms was off by 0.18 eV on average (8%), and missed our mark on the changes between like reactions (0.28 eV off, or about 100% of their mean size). On those molecules ωB97M-V (7%) and CCSD(T) (5%) met our marks. The highest step of one atom's removal didn't predict the measured activation energies of eight whole etches of Si and SiO₂, and missed our mark. Three of those, all by halogens or their atoms, had a stage for which no path to a stable product was found, and the other five were off by 0.8 eV on average (about 80%). These checks, and any counts of repeated searches, are from calculations in our DFT code, another code. The quickest 26 of 28 steps that were searched afresh in both codes had the same sort of outcome, though in one a search found only a part of the path. Their r²SCAN+rVV10 barriers and other energies differed by a mean 0.018 eV (under 2%), and by at most 0.05 eV but for two reaction energies (0.13 and 0.28 eV), whose searches probably found different products. The other 2 weren't compared. RPBE has no dispersion term, so can put a state that dispersion binds, as it does a large adsorbed molecule, far too high. The methods' agreement is therefore also counted without it. A value “on a cluster” is a hybrid's on the slab, corrected to the named method on a cluster that is cut from it, and so isn't independent of that hybrid's."], "members": [{"member": "HCl", "note": "Its own record lists a doubt. Its path starts with one bond already parted, for which no saddle was located. In its adsorbed complex a proton is shared or has passed to a base.", "r²SCAN+rVV10": -1.26, "HSE06-D3(BJ)": -1.29, "rev-vdW-DF2": -1.21, "RPBE": -0.69, "ωB97M-V on a cluster": -1.19}, {"member": "HF", "r²SCAN+rVV10": -0.93, "HSE06-D3(BJ)": -0.87, "rev-vdW-DF2": -0.89, "RPBE": -0.56, "ωB97M-V on a cluster": -0.82}, {"member": "H₂O", "r²SCAN+rVV10": -0.71, "HSE06-D3(BJ)": -0.68, "rev-vdW-DF2": -0.67, "RPBE": -0.3, "ωB97M-V on a cluster": -0.65}], "agreement": {"margin": 0.03, "all methods but RPBE and ωB97M-V on a cluster": {"on_each_member's_sign": {"agree": 3, "disagree": 0}, "on_each_pair's_order": {"agree": 3, "disagree": 0}}, "all methods": {"on_each_member's_sign": {"agree": 3, "disagree": 0}, "on_each_pair's_order": {"agree": 3, "disagree": 0}}, "HSE06-D3(BJ) against r²SCAN+rVV10": {"on_each_member's_sign": {"agree": 3, "disagree": 0}, "on_each_pair's_order": {"agree": 3, "disagree": 0}, "mean_difference": 0.02, "mean_absolute_difference_as_percent_of_the_mean_size": 4.1, "mean_absolute_difference_in_changes_between_members_as_percent_of_their_mean_size": 16.4}, "rev-vdW-DF2 against r²SCAN+rVV10": {"on_each_member's_sign": {"agree": 3, "disagree": 0}, "on_each_pair's_order": {"agree": 3, "disagree": 0}, "mean_difference": 0.0433, "mean_absolute_difference_as_percent_of_the_mean_size": 4.5, "mean_absolute_difference_in_changes_between_members_as_percent_of_their_mean_size": 1.8}, "RPBE against r²SCAN+rVV10": {"on_each_member's_sign": {"agree": 3, "disagree": 0}, "on_each_pair's_order": {"agree": 3, "disagree": 0}, "mean_difference": 0.45, "mean_absolute_difference_as_percent_of_the_mean_size": 46.6, "mean_absolute_difference_in_changes_between_members_as_percent_of_their_mean_size": 36.4}, "ωB97M-V on a cluster against r²SCAN+rVV10": {"on_each_member's_sign": {"agree": 3, "disagree": 0}, "on_each_pair's_order": {"agree": 3, "disagree": 0}, "mean_difference": 0.08, "mean_absolute_difference_as_percent_of_the_mean_size": 8.3, "mean_absolute_difference_in_changes_between_members_as_percent_of_their_mean_size": 9.1}}}, {"quantity": "the reaction energy, in eV", "methods_and_checks": ["Plane-wave PAW DFT on slabs in VASP 6.6.1, with no zero-point terms. A learned potential proposed the structures, r²SCAN+rVV10 converged them, and any other method is a single point on those. Where 17 saddles from the same search were set against experiments, mostly for small molecules on silicon and metals, r²SCAN+rVV10's energy from the gas was off by 0.38 eV on average (70% of their mean size), and too low in 16. Against seven measured activation energies of eliminations from silanes, halodisilanes and germanes in the gas, r²SCAN+rVV10 with zero-point terms was off by 0.18 eV on average (8%), and missed our mark on the changes between like reactions (0.28 eV off, or about 100% of their mean size). On those molecules ωB97M-V (7%) and CCSD(T) (5%) met our marks. The highest step of one atom's removal didn't predict the measured activation energies of eight whole etches of Si and SiO₂, and missed our mark. Three of those, all by halogens or their atoms, had a stage for which no path to a stable product was found, and the other five were off by 0.8 eV on average (about 80%). These checks, and any counts of repeated searches, are from calculations in our DFT code, another code. The quickest 26 of 28 steps that were searched afresh in both codes had the same sort of outcome, though in one a search found only a part of the path. Their r²SCAN+rVV10 barriers and other energies differed by a mean 0.018 eV (under 2%), and by at most 0.05 eV but for two reaction energies (0.13 and 0.28 eV), whose searches probably found different products. The other 2 weren't compared. RPBE has no dispersion term, so can put a state that dispersion binds, as it does a large adsorbed molecule, far too high. The methods' agreement is therefore also counted without it. A value “on a cluster” is a hybrid's on the slab, corrected to the named method on a cluster that is cut from it, and so isn't independent of that hybrid's."], "members": [{"member": "HCl", "note": "Its own record lists a doubt. In its adsorbed complex a proton is shared or has passed to a base. It's to the lowest product found, which is at another bond or site than the path. The path's own is -0.43 eV in r²SCAN+rVV10. The lowest product also has Si79–N103 formed, which its energy includes.", "r²SCAN+rVV10": -0.67, "HSE06-D3(BJ)": -0.72, "rev-vdW-DF2": -0.56, "RPBE": -0.16}, {"member": "HF", "note": "It's to the lowest product found. The path's own is -1.12 eV in r²SCAN+rVV10. The lowest product also has Si79–N104 formed, which its energy includes.", "r²SCAN+rVV10": -1.26, "HSE06-D3(BJ)": -1.17, "rev-vdW-DF2": -1.06, "RPBE": -0.79}, {"member": "H₂O", "note": "It's to the lowest product found, which is at another bond or site than the path. The path's own is -0.71 eV in r²SCAN+rVV10. The lowest product also has Si79–N103 formed, which its energy includes.", "r²SCAN+rVV10": -0.85, "HSE06-D3(BJ)": -0.79, "rev-vdW-DF2": -0.68, "RPBE": -0.26}], "agreement": {"margin": 0.03, "all methods but RPBE": {"on_each_member's_sign": {"agree": 3, "disagree": 0}, "on_each_pair's_order": {"agree": 3, "disagree": 0}}, "all methods": {"on_each_member's_sign": {"agree": 3, "disagree": 0}, "on_each_pair's_order": {"agree": 3, "disagree": 0}}, "HSE06-D3(BJ) against r²SCAN+rVV10": {"on_each_member's_sign": {"agree": 3, "disagree": 0}, "on_each_pair's_order": {"agree": 3, "disagree": 0}, "mean_difference": 0.0333, "mean_absolute_difference_as_percent_of_the_mean_size": 7.2, "mean_absolute_difference_in_changes_between_members_as_percent_of_their_mean_size": 23.7}, "rev-vdW-DF2 against r²SCAN+rVV10": {"on_each_member's_sign": {"agree": 3, "disagree": 0}, "on_each_pair's_order": {"agree": 3, "disagree": 0}, "mean_difference": 0.16, "mean_absolute_difference_as_percent_of_the_mean_size": 17.3, "mean_absolute_difference_in_changes_between_members_as_percent_of_their_mean_size": 15.3}, "RPBE against r²SCAN+rVV10": {"on_each_member's_sign": {"agree": 3, "disagree": 0}, "on_each_pair's_order": {"agree": 3, "disagree": 0}, "mean_difference": 0.523, "mean_absolute_difference_as_percent_of_the_mean_size": 56.5, "mean_absolute_difference_in_changes_between_members_as_percent_of_their_mean_size": 20.3}}}]}